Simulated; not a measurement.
{"formula": "Rh2MnIn", "space_group": "P4/mmm", "property": "optical response and colour of a metal", "method": {"name": "r²SCAN", "program": "dft", "known_error": "In our tests on 21 metals, its reflectance near 633 nm missed the measured one by 4 percentage points in the median, but by 19 to 28 in copper, TiN and AuAl₂, and in an earlier test by 38 in VN."}, "notes": ["The spectrum is that of independent particles, without local fields or spin–orbit coupling. The free electrons' damping isn't calculated, but taken as 0.1 eV. The transitions between bands are smeared by 0.1 eV, and their lifetimes, which would smooth peaks and dips, are left out.", "A reflectance is a flat surface's at normal incidence, and the colour is that of its mirror reflection in daylight. They and ε are means over polarisations. The film is free-standing and has that mean ε, and the sunlight is AM1.5G. The sphere is far smaller than the wavelength, and a value for a range is a mean over photon energy. The dip is the lowest clear local minimum from 390 to 750 nm, and its place is only rough.", "These are the figures of the magnetic order that is given, and can change much with that order. The plasma energy and colour can be far off if the moments are false.", "The lowest plasmon is taken as the first energy at which ε₁ rises through zero with an ε₂ under 2, or under 5 if that zero is sharp. The strongest peak of energy loss can lie far higher. Over 8 eV ε₁ often grazes zero, so the plasmon can be many eV wide, and another zero could have counted. Its energy hasn't been tested against measurement.", "The remaining notes are on the crystal's structure and ground state.", "r²SCAN can give a metal moments that are too large, or that the real one lacks, and can choose the wrong order."], "caution": "The crystal's structure or ground state is in some doubt; see the notes after the results.", "structure": {"cell": {"a": 3.129, "c": 6.233}, "sites": [["Rh", "2g", 0, 0, 0.2388], ["Mn", "1c", 0.5, 0.5, 0], ["In", "1d", 0.5, 0.5, 0.5]], "relaxed_in": "r²SCAN", "starting_structure": "a calculated one from the Open Quantum Materials Database"}, "values": {"unscreened_plasma_energy_of_free_electrons_eV": 4.58, "least_unscreened_plasma_energy_over_polarisations_eV": 4.02, "polarisation_of_plasmon_and_onset": "across c", "lowest_plasmon_eV": 12.72, "interband_onset_eV": null, "reflectance_percent": {"450 nm": 43, "550 nm": 52, "633 nm": 55, "650 nm": 55}, "permittivity_at_633_nm": {"ε1": -1.3, "ε2": 20}, "dip_in_reflectance": {"wavelength_nm": 390, "reflectance_percent": 41}, "interband_ε2": {"0.5 eV": 30, "0.75 eV": 25, "1 eV": 24, "1.25 eV": 25, "1.5 eV": 23, "2 eV": 19, "3 eV": 11, "5 eV": 8.4}, "plasmonic_quality_−ε1/ε2_at_633_nm": 0.07, "colour_CIELAB": {"L*": 77, "a*": -1, "b*": 8, "C*": 8}, "sunlight_absorbed_by_an_opaque_piece_percent": 45, "daylight_through_a_10_nm_film_percent": 27, "width_of_hyperbolic_range_eV": 0.0, "absorption_of_a_small_sphere_in_water_um2_per_um3": {"400 to 700 nm": 17, "700 to 1350 nm": 5.6}, "mean_interband_ε2_from_800_to_2500_nm": 25}, "ground_state": {"method": "r²SCAN", "program": "dft", "energy_above_hull_meV_per_atom": 27, "magnetic_order": "ferromagnetic", "kind_of_order_is_decided_in_this_method": false}, "notes_on_the_results": {"notes": ["The free electrons' plasma energy is 4.58 eV (4.8 across c and 4.0 along c). The plasmon is given for light polarised across c, where the crystal conducts best. That polarisation's ε₁ first rises through zero at 1.17 eV, but with an ε₂ of 24 that is too damped to count as a plasmon. The lowest zero that is sharp, or has little loss, is the plasmon at 12.72 eV.", "Up to 8 eV, the mean ε₂ of the transitions between bands has a local peak of 6.3 at 7.2 eV. For light polarised across c, the ε₂ of the transitions between bands is already over 1 at 0.3 eV, the lowest energy that is looked at, so no onset is given. A clear window, in which it stays under 1 just above the plasmon, is looked for only where the plasmon lies under 5 eV.", "The absorption of a small sphere of it in water has no strong, clear peak between 0.5 and 5 eV, but rises to 54 μm² per μm³ by 5 eV. The sphere's plasmon needs ε₁ near −3.5 and a small ε₂.", "From 4.82 eV to 5.24 eV, ε₁ is negative for one polarisation and positive for another, and that is the widest of several such stretches. But to count as hyperbolic it has to be larger in size than ε₂ in both, and no such range is 0.05 eV wide. Within that stretch it comes nearest at 5.12 eV, where ε is 0.99 + 8.8i across c and −2.3 + 7.7i along c.", "The remaining notes are on the crystal's structure and ground state.", "The crystal lies 27 meV per atom above another structure of this formula, one from the Materials Project in space group Fm-3m.", "The magnetic order is undecided, since the lowest states are too close to rank with confidence."]}, "run_times": {"this_property": ["r²SCAN single point with independent-particle optics (4 atoms, 3,600 k-points, 1,800-point k-mesh for the optics, 69 bands, k·p interpolation between the k-points, spin-polarised): 3.9 min on 4 vCPUs (Intel Xeon)."]}}